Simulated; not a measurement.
{"formula": "C2H3KN8O2", "space_group": "P-1", "property": "large polarons", "method": {"name": "r²SCAN+rVV10, by Fröhlich's model and Feynman's solution of it, from the band masses, the Born charges and the vibrations at Γ, with the response to a field in r²SCAN", "program": "dft", "known_error": "In our tests on six simple semiconductors and halides, the electrons' coupling lay within 20% of the value that follows from measurements in five (listed by Devreese, arXiv:cond-mat/0004497) and was half of it in CuCl (whose measured phonon we took from memory), and holes, edges of d or f bands and compounds of Pb, Bi or Po weren't tested."}, "notes": ["Masses are in electron masses, at the polar phonons' energy from each band edge, and α is the Fröhlich coupling. The model leaves out short-range forces, which can trap a carrier whatever its α.", "Here k is in the reciprocal vectors of the cell that is given.", "The remaining notes are on the crystal's structure and ground state.", "The gap in r²SCAN+rVV10 is typically 20 to 30% too narrow, by our tests."], "caution": "The crystal's structure or ground state is in some doubt; see the notes after the results.", "structure": {"cell": {"a": 4.584, "b": 6.789, "c": 11.375, "alpha": 83.32, "beta": 86.68, "gamma": 74.77}, "sites": [["K", "2i", 0.0827, 0.2133, 0.1132], ["C", "2i", 0.411, 0.7886, 0.5309], ["C", "2i", 0.4933, 0.2531, 0.6771], ["O", "2i", 0.2426, 0.3794, 0.8863], ["O", "2i", 0.3624, 0.8191, 0.0261], ["N", "2i", 0.2197, 0.3715, 0.6593], ["N", "2i", 0.2294, 0.8797, 0.616], ["N", "2i", 0.3312, 0.3339, 0.4262], ["N", "2i", 0.3304, 0.8239, 0.4141], ["N", "2i", 0.3581, 0.3183, 0.3092], ["N", "2i", 0.364, 0.8109, 0.2178], ["N", "2i", 0.3823, 0.808, 0.7156], ["N", "2i", 0.4981, 0.2544, 0.8805], ["H", "2i", 0.0889, 0.4284, 0.7281], ["H", "2i", 0.1218, 0.9282, 0.3951], ["H", "2i", 0.1439, 0.4061, 0.5751]], "relaxed_in": "r²SCAN+rVV10", "starting_structure": "a measured one from the Crystallography Open Database"}, "values": {"electron_frohlich_coupling": 5.12, "electron_polaron_binding_meV": 240, "electron_polaron_mass_m_e": null, "hole_frohlich_coupling": 7.41, "hole_polaron_binding_meV": null, "hole_polaron_mass_m_e": null, "mean_longitudinal_polar_phonon_meV": 45}, "ground_state": {"method": "r²SCAN+rVV10", "program": "dft", "energy_above_hull_meV_per_atom": 365, "magnetic_order": "none"}, "notes_on_the_results": {"notes": ["ε∞ is 2.87 and ε₀ is 4.79, and 1/ε∞ − 1/ε₀, as a mean over directions, is 0.143. The longitudinal polar modes that screen most lie between 15 and 183 meV. One mean stands for them only roughly.", "Electrons, at the zone-boundary point k = (0.5, 0, 0.5): the conductivity mass is 2.5, and α uses ⟨√m⟩² = 2.9. Summed over the polar modes, α is 5.12, and with a mean phonon of 43 meV the length √(ħ/2mω) is 5.5 Å. The polaron is bound by 240 meV, and its mass is 13. With the band's anisotropy, the coupling adds to the polaron's mass, to first order, as α = 6.08 would in a round band. By direction and band, the masses run from about 1.1 to 10 or more, so one mass stands for them only roughly. The polaron's mass counts as no value, since at so strong a coupling it rises steeply with any error in α, and the carrier may trap itself.", "Holes, at the zone-boundary point k = (0.5, 0, 0.5): the conductivity mass is 7.1, and α uses ⟨√m⟩² = 6.3. Summed over the polar modes, α is 7.41, and with a mean phonon of 44 meV the length √(ħ/2mω) is 3.7 Å. The polaron is bound by 383 meV, and its mass is 200. With the band's anisotropy, the coupling adds to the polaron's mass, to first order, as α = 8.85 would in a round band. By direction and band, the masses run from about 2.9 to 26 or more, so one mass stands for them only roughly. The polaron's binding and mass count as no value, since so strongly coupled a carrier may well trap itself and hop, which a large polaron's model doesn't describe. Many carriers would lie further from the edge than the band was followed, so the conductivity mass and the polaron's mass are rough.", "Each band within 0.12 eV of an edge is calculated out to 0.4 Å⁻¹ from it, and interpolated smoothly between the calculated directions. The conductivity mass is from the carriers' mean squared speed in those bands, by Boltzmann's weights. Their kT is set to two fifths of the phonons' energy, so that a parabolic band's current would be carried at that energy.", "For the coupling and the range of masses, a band is taken as a parabola in each direction, which understates α and the polaron's mass where it flattens further out. Where it doesn't reach the phonons' energy, the parabola is fitted where it comes nearest to that, and is rough. In the coupling, a split-off band counts by its Boltzmann factor at 300 K, or is left out if it's over 0.04 eV away and flat in some direction. A polaron's mass is the conductivity mass times the factor that Feynman's whole solution gives for the ellipsoid that best fits its band.", "The remaining notes are on the crystal's structure and ground state.", "Its volume ends 5% smaller than in the measured structure from which it began."]}, "run_times": {"this_property": ["r²SCAN+rVV10 finite-difference Γ-point phonons with their ground state (32 atoms, 48 k-points): 6.3 min on 16 vCPUs (AMD EPYC).", "r²SCAN DFPT permittivity and Born charges with their ground state (32 atoms, 48 k-points, further k-points of its own for the field's response): 17 s on 16 vCPUs (AMD EPYC).", "r²SCAN+rVV10 single point with band energies (32 atoms, 30 k-points, bands at 189 k-points): 18 s on 16 vCPUs (Intel Xeon).", "Together these used 1.8 vCPU-hours."]}}